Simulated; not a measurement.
{"formula": "Cs3La2NpS6", "space_group": "C2/m", "property": "magnetic ground state among collinear orders", "method": {"name": "r²SCAN+rVV10", "program": "dft", "known_error": "On compounds of Ce, Yb and the actinides in our tests, it told rightly whether a magnet has a net moment or is an antiferromagnet in 29 of 41, and gave moments to 30 of 43 that have no magnetic order."}, "notes": ["The moments are spins alone, and a site's is that within a sphere whose radius is about 0.4 of its atom's shortest bond.", "The values with spin–orbit coupling rest on a further run, with no atom moved and the spins started along c. All the others leave it out. A small change in an actinide's spin doesn't show that the coupling matters little.", "A partly filled 5f shell has several states in r²SCAN, and a calculation can end in one that is up to 0.1 eV per atom above the lowest, with another gap and another ranking of the magnetic orders.", "The moments on neptunium are the spins alone, without the orbital moment, which opposes the spin and is usually as large or larger. The real moments on neptunium, and their order, may be quite different, or they may vanish.", "r²SCAN puts the filled 5f levels of neptunium too high and the empty ones too low, so the real gap may be much wider than r²SCAN's.", "With spin–orbit coupling a gap in r²SCAN+rVV10 is usually too narrow, so it needn't be nearer the real one than the gap without."], "caution": "Some of these results are doubtful; see the notes after them.", "values": {"magnetic_order": "antiferromagnetic", "kind_of_order_is_decided_in_this_method": false, "net_moment_μB_per_formula_unit": 0.0, "site_moments_μB": {"Np": [3.65, -3.65]}, "with_spin_orbit": {"sizes_of_spin_moments_μB": {"Np": 3.5}}, "without_it_on_the_same_k_points": {"sizes_of_spin_moments_μB": {"Np": 3.65}}, "list_of_orders": [{"order": "the ground state's order (spins opposed in 2/3 of the Np–Np pairs at 7.39 Å and none at 8.40 Å)", "energy_meV_per_magnetic_atom": -0.5}, {"order": "spins opposed in 2/3 of the Np–Np pairs at 7.39 Å and all at 8.40 Å", "energy_meV_per_magnetic_atom": -0.4}, {"order": "spins opposed in none of the Np–Np pairs at 7.39 Å and all at 8.40 Å", "energy_meV_per_magnetic_atom": 0.0}, {"order": "parallel spins", "energy_meV_per_magnetic_atom": 0}]}, "structure": {"cell": {"a": 7.393, "b": 12.809, "c": 8.403, "beta": 107.02}, "sites": [["Cs", "2a", 0, 0, 0], ["Cs", "4g", 0, 0.3321, 0], ["La", "4h", 0, 0.1661, 0.5], ["Np", "2d", 0, 0.5, 0.5], ["S", "4i", 0.236, 0, 0.689], ["S", "8j", 0.2265, 0.3366, 0.688]], "relaxed_in": "r²SCAN+rVV10", "starting_structure": "a calculated one from the Alexandria database"}, "ground_state": {"method": "r²SCAN+rVV10", "program": "dft", "energy_above_hull_meV_per_atom": 2}, "notes_on_the_results": {"notes": ["By their coarse meshes of k-points, the list's energies can be several meV off.", "The magnetic order is undecided, since the orders that were compared may have ended in different structures or states. The values are for the one that ends lowest. Spins are opposed in 2/3 of the Np–Np pairs at 7.39 Å and in none at 8.40 Å. The spins form alternating (110) layers, 6.2 Å apart. With its spins parallel, the net moment is 4.00 μB per formula unit, which counts the spin outside the spheres too.", "This is the lowest state found from six collinear starts. The list's distances and energies, per Np, are from rougher runs with fewer k-points, on the structure relaxed from parallel spins. With the full k-points, and relaxed only where that promised a gain, this state lies 14.3 meV per Np below parallel spins. Relaxing this order promised next to no gain, so its structure is the one to which the parallel start relaxed.", "The spins lie far apart for so large a coupling. So the final difference probably comes from a distortion or a state that only one of the orders reached."]}}